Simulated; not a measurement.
{"formula": "Re2PCl13", "space_group": "P2_1/m", "property": "magnetic ground state among collinear orders", "method": {"name": "r²SCAN+rVV10", "program": "dft", "known_error": "On insulators without a U in our tests, it told rightly whether a magnet has a net moment or is an antiferromagnet in 124 of 135, missed measured ordered moments by 0.4 μB on average, and gave an order to 9 of 22 that really have none. Its competing phases and elements may have used any of our builds. Put on one zero, their energies agreed within 0.13 meV per atom in nine of ten, but about one magnetic run in fifty ended in another state."}, "notes": ["The moments are spins alone, and a site's is that within a sphere whose radius is about 0.4 of its atom's shortest bond. That holds only a third to three quarters of a 4d or 5d ion's spin.", "A label such as Re1 counts that element's sites, in the structure's order.", "The values with spin–orbit coupling rest on a further run, with no atom moved and the spins started along c. All the others leave it out.", "Without a U, the gap in r²SCAN+rVV10 of a compound with moments on an open d shell can be several times too narrow.", "With spin–orbit coupling a gap in r²SCAN+rVV10 is usually too narrow, so it needn't be nearer the real one than the gap without.", "The magnetic orders were compared without spin–orbit coupling, which is strong on Re, and can change which is lowest."], "caution": "Some of these results are doubtful; see the notes after them.", "values": {"magnetic_order": "antiferromagnetic", "kind_of_order_is_decided_in_this_method": true, "net_moment_μB_per_formula_unit": 0.0, "site_moments_μB": {"Re1": [1.34, -1.34], "Re2": [1.33, -1.33], "Cl1": [0.05, -0.05], "Cl5": [0.07, -0.07], "Cl8": [0.07, -0.07], "Cl9": [0.08, -0.08]}, "with_spin_orbit": {"sizes_of_spin_moments_μB": {"Re": 1.31}}, "without_it_on_the_same_k_points": {"sizes_of_spin_moments_μB": {"Re": 1.33}}, "list_of_orders": [{"order": "the ground state's order (spins opposed in all of the Re1–Re2 pairs at 2.71 Å, all of the Re1–Re1 pairs at 6.08 Å, all of the Re1–Re2 pairs at 7.07 Å and all at 7.20 Å)", "energy_meV_per_magnetic_atom": -62}, {"order": "spins opposed in all of the Re1–Re2 pairs at 2.71 Å, all of the Re1–Re1 pairs at 6.08 Å, none of the Re1–Re2 pairs at 7.07 Å and all at 7.20 Å", "energy_meV_per_magnetic_atom": -61}, {"order": "spins opposed in all of the Re1–Re2 pairs at 2.71 Å, none of the Re1–Re1 pairs at 6.08 Å, all of the Re1–Re2 pairs at 7.07 Å and none at 7.20 Å", "energy_meV_per_magnetic_atom": -61}, {"order": "parallel spins", "energy_meV_per_magnetic_atom": 0}]}, "structure": {"cell": {"a": 8.596, "b": 10.427, "c": 9.301, "beta": 99.82}, "sites": [["Re", "2e", 0.1713, 0.25, 0.095], ["Re", "2e", 0.3255, 0.25, 0.8653], ["P", "2e", 0.7431, 0.25, 0.5084], ["Cl", "2e", 0.1958, 0.25, 0.6248], ["Cl", "2e", 0.4579, 0.25, 0.1157], ["Cl", "2e", 0.5136, 0.25, 0.4786], ["Cl", "2e", 0.8227, 0.25, 0.7165], ["Cl", "2e", 0.8998, 0.25, 0.0699], ["Cl", "4f", 0.1473, 0.0806, 0.9145], ["Cl", "4f", 0.1846, 0.5976, 0.5833], ["Cl", "4f", 0.1937, 0.0934, 0.2719], ["Cl", "4f", 0.4944, 0.0915, 0.818]], "relaxed_in": "r²SCAN+rVV10", "starting_structure": "a measured one from the Crystallography Open Database"}, "ground_state": {"method": "r²SCAN+rVV10", "program": "dft", "energy_above_hull_meV_per_atom": 0}, "notes_on_the_results": {"notes": ["By their coarse meshes of k-points, the list's energies can be several meV off.", "Some of its opposed spins lie within one molecule or ion, so they may only be paired there, with no long-range order.", "Spins are opposed in all of the Re1–Re2 pairs at 2.70 Å. The spins form alternating (1 1 −1) layers, 2.2 to 3.5 Å apart.", "This is the lowest state found from 29 collinear starts. The list's distances and energies, per Re, are from rougher runs with fewer k-points, on the structure relaxed from parallel spins. With the two compared states relaxed and with the full k-points, this state lies 64 meV per Re below parallel spins. The list leaves out further states, from −61 up."]}}